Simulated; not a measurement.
{"formula": "MoPd9Cu2", "space_group": "P4/mmm", "property": "relaxed structure and formation energy", "method": {"name": "r²SCAN", "program": "dft", "known_error": "On alloys and other crystals with few anions or none in our tests, it missed measured formation enthalpies by 0.05 eV per atom and volumes by 1.5% on average. Its competing phases and elements may have used any of our builds. Put on one zero, their energies agreed within 0.13 meV per atom in nine of ten, but about one magnetic run in fifty ended in another state."}, "notes": ["A learned potential took the relaxation's first steps, and DFT finished it. No distortion of lower symmetry was looked for, except any that an order of spins or orbitals brings, so the crystal may be unstable against one.", "The hull is built from a list of measured and predicted phases of these elements, in the same method. Most of those were relaxed by a learned potential and then loosely by DFT, which in a few left the potential's cell as it was.", "In our tests the cohesive energies of 22 transition metals missed by 0.4 eV per atom on average, and a compound carries its elements' errors in proportion.", "The states at the Fermi level are averaged over about 0.1 eV.", "A label such as Pd1 counts that element's sites, in the structure's order.", "The formation energy is relative to bcc Mo, fcc Pd (ferromagnetic in r²SCAN, unlike the real metal; the moments lower that metal by about 10 meV per Pd atom) and fcc Cu.", "Our list of phases has no other structure of this formula, so none was compared."], "values": {"formation_energy_eV_per_atom": -0.057, "energy_above_hull_meV_per_atom": 44, "cohesive_energy_eV_per_atom": 4.25, "band_gap_eV": 0.0, "states_at_fermi_level_per_eV_per_atom": 0.93, "unenhanced_sommerfeld_coefficient_mJ_per_K2_per_mol_of_atoms": 2.19, "density_g_per_cm3": 11.34, "volume_Å3_per_atom": 14.41, "magnetic_order": "none", "dimensions_of_bonding": 3, "is_polar": false, "nearest_neighbours_Å": {"Pd–Cu": 2.69, "Mo–Pd": 2.72, "Pd–Pd": 2.72}, "neighbours": {"Mo": "12 Pd (8 at 2.72 and 4 at 2.74 Å) [cuboctahedron]", "Pd1": "8 Pd at 2.72 Å and 4 Mo at 2.74 Å [cuboctahedron]", "Pd2": "4 Cu at 2.69 Å and 8 Pd (4 at 2.73 and 4 at 2.74 Å) [cuboctahedron]", "Pd3": "8 Pd at 2.73 Å and 4 Cu at 2.74 Å [cuboctahedron]", "Pd4": "2 Mo at 2.72 Å, 8 Pd (2 at 2.72, 2 at 2.73 and 4 at 2.74 Å) and 2 Cu at 2.78 Å [cuboctahedron]", "Cu": "12 Pd (4 at 2.69, 4 at 2.74 and 4 at 2.78 Å) [cuboctahedron]"}, "shortest_distances_of_other_pairs_Å": {"Cu–Cu": 3.73, "Mo–Mo": 3.87, "Mo–Cu": 3.9}, "lowest_mixture_of_other_formulas": [{"formula": "MoPd8", "space_group": "I4/mmm", "share_of_atoms": 0.656, "formation_energy_eV_per_atom": -0.092, "structure_is_from": "Alexandria"}, {"formula": "PdCu", "space_group": "Pm-3m", "share_of_atoms": 0.333, "formation_energy_eV_per_atom": -0.124, "structure_is_from": "the Materials Project"}, {"formula": "Mo", "share_of_atoms": 0.01}], "energy_above_that_mixture_meV_per_atom": 44}, "structure": {"cell": {"a": 3.873, "c": 11.527}, "sites": [["Mo", "1a", 0, 0, 0], ["Pd", "1c", 0.5, 0.5, 0], ["Pd", "2e", 0, 0.5, 0.5], ["Pd", "2h", 0.5, 0.5, 0.3327], ["Pd", "4i", 0, 0.5, 0.1656], ["Cu", "2g", 0, 0, 0.3382]], "relaxed_in": "r²SCAN", "before_relaxation": {"source": "a calculated one from the Alexandria database", "space_group": "P4/mmm", "cell": {"a": 3.909, "c": 11.717}, "sites": [["Mo", "1a", 0, 0, 0], ["Pd", "1c", 0.5, 0.5, 0], ["Pd", "2e", 0, 0.5, 0.5], ["Pd", "2h", 0.5, 0.5, 0.3324], ["Pd", "4i", 0, 0.5, 0.1649], ["Cu", "2g", 0, 0, 0.3377]]}}, "notes_on_the_results": {"notes": ["No lower state came from starting with parallel or opposed spins. The first, coarse run had moments, which died in the relaxation."]}, "run_times": {"relaxation_and_ground_state": ["The learned potential PET-MAD, first guess at the structure, which DFT may not use (12 atoms): 13 s on 4 vCPUs (Intel Xeon).", "r²SCAN single point, 18 runs (12 atoms): from 10 s (200 k-points, light settings) to 65 s (243 k-points, spin-polarised, light settings) on 4 vCPUs (Intel Xeon), summing to 7.9 min.", "r²SCAN single point, 3 runs (24 atoms, spin-polarised, light settings): from 22 s (128 k-points) to 34 s (100 k-points) on 16 vCPUs (Intel Xeon), summing to 79 s.", "r²SCAN relaxation, 2 runs (12 atoms, 256 k-points, spin-polarised, 4 steps): 26 to 27 s each on 16 vCPUs (Intel Xeon).", "r²SCAN single point with band energies (12 atoms, 256 k-points, bands at 126 k-points): 18 s on 16 vCPUs (Intel Xeon).", "Together these used 73 vCPU-minutes."]}}